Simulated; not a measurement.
{"formula": "C24H24CuN6O8S2", "space_group": "P-1", "property": "band gap", "method": {"name": "HSE06, without phonons or spin–orbit coupling", "program": "dft", "known_error": "In our tests on nine magnetic oxides of copper, HSE06's gap was always wider than the measured one, by 1.4 eV on average."}, "notes": ["The least direct gap is taken within one spin.", "Coordinates of k are in the reciprocal axes of the conventional cell.", "The remaining notes are on the crystal's structure and ground state.", "r²SCAN binds monovalent Cu in oxides too weakly against divalent Cu and the metal, by about 0.1 eV for each Cu atom in our test against measurement. So it makes Cu₂O unstable against CuO and Cu, though the real one is stable.", "r²SCAN+rVV10 can choose the wrong magnetic order, or give one to a crystal that really has none."], "caution": "The crystal's structure or ground state is in some doubt; see the notes after the results.", "values": {"band_gap_eV": 2.38, "gap_type": "between opposite spins", "valence_top_at": "zone-boundary point k = (0, 0.5, −0.5)", "conduction_bottom_at": "zone-boundary point k = (−0.5, 0.5, 0.5)", "least_direct_gap_eV": 2.56, "least_direct_gap_at": "zone-boundary point k = (0, 0.5, 0)", "sizes_of_the_largest_moments_within_atomic_spheres_μB": {"Cu": 0.74}}, "structure": {"cell": {"a": 5.799, "b": 6.892, "c": 15.115, "alpha": 100.84, "beta": 98.94, "gamma": 95.57}, "sites": [["N", "2i", 0.1565, 0.1606, 0.9196], ["N", "2i", 0.1622, 0.8079, 0.5548], ["N", "2i", 0.3588, 0.7727, 0.5342], ["H", "2i", -0.0142, 0.549, 0.4163], ["H", "2i", -0.0147, 0.4064, 0.2521], ["H", "2i", 0.083, 0.2902, 0.9224], ["H", "2i", 0.181, 0.0348, 0.3841], ["H", "2i", 0.1897, 0.8715, 0.2233], ["H", "2i", 0.2506, 0.7237, 0.0335], ["H", "2i", 0.3248, 0.194, 0.955], ["H", "2i", 0.2883, 0.7507, 0.9377], ["H", "2i", 0.2889, 0.3515, 0.7142], ["H", "2i", 0.2865, 0.2176, 0.5484], ["H", "2i", 0.5017, 0.9811, 0.8595], ["H", "2i", 0.5134, 0.8255, 0.6992], ["Cu", "1a", 0, 0, 0], ["C", "2i", 0.0307, 0.0266, 0.3303], ["C", "2i", 0.0363, 0.9369, 0.2409], ["C", "2i", 0.1422, 0.5709, 0.3868], ["C", "2i", 0.1427, 0.4917, 0.2958], ["C", "2i", 0.1577, 0.0688, 0.8272], ["C", "2i", 0.1697, 0.8918, 0.6473], ["C", "2i", 0.3471, 0.6806, 0.4421], ["C", "2i", 0.3476, 0.5237, 0.26], ["C", "2i", 0.3542, 0.9805, 0.8058], ["C", "2i", 0.3612, 0.8932, 0.7165], ["C", "2i", 0.446, 0.373, 0.685], ["C", "2i", 0.4454, 0.2975, 0.5931], ["O", "2i", 0.1894, 0.5575, 0.0944], ["O", "2i", 0.2244, 0.2267, 0.1225], ["O", "2i", 0.2674, 0.8274, 0.9968], ["O", "2i", 0.4208, 0.5458, 0.8746], ["S", "2i", 0.3375, 0.433, 0.1421]], "relaxed_in": "r²SCAN+rVV10", "starting_structure": "a measured one from the Crystallography Open Database"}, "ground_state": {"method": "r²SCAN+rVV10", "program": "dft", "energy_above_hull_meV_per_atom": 249, "band_gap_eV": 1.01, "magnetic_order": "ferromagnetic", "kind_of_order_is_decided_in_this_method": false}, "notes_on_the_results": {"notes": ["The valence top is in the majority spin, and the conduction bottom in the other.", "The remaining notes are on the crystal's structure and ground state.", "The magnetic order is undecided, since the lowest states are too close to rank with confidence.", "The gap depends on the order: in r²SCAN+rVV10 and on the same k-points, another state, with opposed spins and no net moment, has a gap that is 0.09 eV wider."]}, "run_times": {"this_property": ["HSE06 single point with band energies (65 atoms, 18 k-points, bands at 10 k-points, spin-polarised): 1.7 min on 32 vCPUs (AMD EPYC)."]}}